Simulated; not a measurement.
{"formula": "RbPu2F7", "space_group": "Cmmm", "property": "effective masses", "method": {"name": "r²SCAN without spin–orbit coupling or phonons, as the bare bands' conductivity masses, averaged over each edge's carriers at 300 K", "program": "The DFT code and BoltzTraP2 26.3.1"}, "notes": ["A carrier's mass is the harmonic mean over directions.", "The distance to the next band is the least at one k-point, among the states within 0.1 eV of the edge.", "A density-of-states mass is that of one band with both spins which would hold as many carriers.", "The moments are held in their order, which a real crystal may have lost at 300 K. Another order, even of nearly the same energy, can halve or double a heavy mass.", "Values are capped at 50 mₑ. A heavier mass is only rough, and the interpolation's noise can make it far too light.", "In reality an actinide's 5f bands are much changed by spin–orbit coupling and by correlation, which are left out, so the figures for any edge that is made of them are only a rough guide.", "Coordinates of k are in the reciprocal axes of the conventional cell.", "The remaining notes are on the crystal's structure and ground state.", "A partly filled 5f shell has several states in r²SCAN, and a calculation can end in one that is up to 0.1 eV per atom above the lowest, with another gap and another ranking of the magnetic orders.", "r²SCAN puts the filled 5f levels of plutonium too high and the empty ones too low, so the real gap may be much wider than r²SCAN's, as it was by 1.5 to 2 eV in our tests of three dioxides.", "With spin–orbit coupling a gap in r²SCAN is usually too narrow, so it needn't be nearer the real one than the gap without.", "r²SCAN can choose the wrong magnetic order, or give one to a crystal that really has none."], "caution": "Some of these results are doubtful; see the notes after them.", "structure": {"cell": {"a": 7.351, "b": 11.951, "c": 4.542}, "sites": [["Rb", "2a", 0, 0, 0], ["Pu", "4j", 0, 0.3077, 0.5], ["F", "2c", 0.5, 0, 0.5], ["F", "4i", 0, 0.2899, 0], ["F", "8q", 0.1873, 0.1451, 0.5]], "relaxed_in": "r²SCAN", "starting_structure": "a calculated one from the Alexandria database"}, "values": {"electron_mass_mₑ": 15, "electron_masses_by_direction_mₑ": {"along b": 9.8, "along c": 18, "along a": 24}, "electron_density_of_states_mass_mₑ": 15, "effective_density_of_conduction_states_at_300_K_per_cm3": 1.5e+21, "conduction_bottom_at": "Γ", "distance_to_the_next_conduction_band_of_its_spin_eV": 0.0, "distance_to_the_conduction_bottom_of_the_other_spin_eV": 1.08, "hole_mass_mₑ": 41, "hole_masses_by_direction_mₑ": {"along a": 20, "along b": 46, "along c": "over 50"}, "hole_density_of_states_mass_mₑ": 24, "effective_density_of_valence_states_at_300_K_per_cm3": 2.9e+21, "valence_top_at": "zone-boundary point k = (0, 1, 0)", "distance_to_the_next_valence_band_of_its_spin_eV": 0.0, "distance_to_the_valence_top_of_the_other_spin_eV": "over 3"}, "ground_state": {"method": "r²SCAN", "program": "dft", "energy_above_hull_meV_per_atom": 81, "magnetic_order": "ferromagnetic"}, "notes_on_the_results": {"notes": ["The valence band comes within 0.02 eV of its top at Γ too.", "Holes, whose edge lies at the zone-boundary point k = (0, 1, 0): 19.8 mₑ along a, 45.5 along b and 640 along c, with a harmonic mean of 40.5. Their band comes within 0.02 eV of that edge at Γ, where the gap counts as direct. Their density-of-states mass, that of one band with both spins which would hold as many carriers as all their valleys do, is 23.8 mₑ. At the edge's own wavevector, the next band of its spin lies 0.01 eV lower. Among the states within 0.1 eV of the edge, that vertical distance falls to zero. The other spin's edge lies about 4.63 eV lower.", "The gap of these bands, 1.12 eV, is well under HSE06's, 3.73, so their edges may be other states than the real ones, or have other shapes.", "The remaining notes are on the crystal's structure and ground state.", "The ground state's moments on plutonium are the spins alone, without the orbital moments that spin–orbit coupling brings. The real moments on plutonium, and their order, may be quite different, or they may vanish."], "on_the_method": {"known_error": "We have no test on magnets or on bands as narrow as its electrons' and holes', whose masses depend strongly on the functional, and whose real carriers often hop as small polarons."}}, "run_times": {"this_property": ["r²SCAN single point with band energies, 5 runs (10 atoms, 192 k-points, spin-polarised): from 32 s (bands at 60 k-points) to 57 s (bands at 320 k-points) on 16 vCPUs (Intel Xeon), summing to 3.5 min.", "BoltzTraP2, band interpolation and Boltzmann transport (10 atoms, 12 bands, 343 irreducible k-points): 6 s on 4 vCPUs (AMD EPYC).", "Together these used 57 vCPU-minutes."]}}